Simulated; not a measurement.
{"formula": "C18H14Cl2PdSe2", "space_group": "P-1", "property": "Bader charges", "method": {"name": "r²SCAN+rVV10, with Bader's analysis of the density", "program": "our DFT code", "known_error": "In our tests on over 100 crystals, our DFT code's and VASP's mean charges of an element differed by 0.01 e in the median, and by about 0.3 e at most, in perchlorates, where our DFT code's match a calculation with all the electrons."}, "notes": ["Sites are numbered by element in the order of the structure's list, and are given only where an element's atoms differ by 0.05 e or more.", "A Bader charge is not an oxidation state: in a salt it's usually smaller, and in an alloy it also counts how the atoms share the space.", "Our own script averages the atoms' charges, and gives any maximum of the density on a bond between two like atoms of a non-metal or metalloid to those atoms.", "The remaining notes are on the crystal's structure and ground state.", "In a crystal of molecules, the gap in r²SCAN+rVV10 was typically 35 to 45% narrower than by G₀W₀ in our tests."], "structure": {"cell": {"a": 8.591, "b": 10.301, "c": 11.001, "alpha": 63.58, "beta": 78.33, "gamma": 74.63}, "sites": [["Pd", "2i", 0.144, 0.3622, 0.005], ["C", "2i", 0.0348, 0.2859, 0.4642], ["C", "2i", 0.0963, 0.3326, 0.5423], ["C", "2i", 0.1074, 0.3093, 0.3332], ["C", "2i", 0.1506, 0.9564, 0.2212], ["C", "2i", 0.1679, 0.0459, 0.2803], ["C", "2i", 0.2292, 0.4012, 0.49], ["C", "2i", 0.2382, 0.3795, 0.2802], ["C", "2i", 0.2526, 0.8183, 0.2529], ["C", "2i", 0.2712, 0.0188, 0.808], ["C", "2i", 0.2837, -0.0013, 0.371], ["C", "2i", 0.2917, 0.9388, 0.7303], ["C", "2i", 0.3003, 0.426, 0.3581], ["C", "2i", 0.3699, 0.7704, 0.3424], ["C", "2i", 0.3627, 0.9658, 0.9169], ["C", "2i", 0.385, 0.8605, 0.4013], ["C", "2i", 0.4058, 0.8073, 0.7591], ["C", "2i", 0.4782, 0.8354, 0.9466], ["C", "2i", 0.4992, 0.2409, 0.1348], ["H", "2i", 0.0699, 0.7661, 0.4961], ["H", "2i", 0.0382, 0.319, 0.6433], ["H", "2i", 0.0622, 0.9951, 0.1484], ["H", "2i", 0.1831, 0.1213, 0.7863], ["H", "2i", 0.2179, 0.9782, 0.6469], ["H", "2i", 0.2403, 0.7497, 0.2053], ["H", "2i", 0.274, 0.4384, 0.5519], ["H", "2i", 0.2988, 0.0693, 0.4151], ["H", "2i", 0.3438, 0.0262, 0.9796], ["H", "2i", 0.4025, 0.4815, 0.3153], ["H", "2i", 0.4184, 0.7436, 0.7004], ["H", "2i", 0.4522, 0.6645, 0.3637], ["H", "2i", 0.4787, 0.8252, 0.4685], ["H", "2i", 0.4506, 0.2066, 0.968], ["Se", "2i", 0.0228, 0.2391, 0.2292], ["Se", "2i", 0.3327, 0.4213, 0.095], ["Cl", "2i", 0.0319, 0.7158, 0.0739], ["Cl", "2i", 0.2819, 0.4703, 0.7866]], "relaxed_in": "r²SCAN+rVV10", "starting_structure": "a measured one from the Crystallography Open Database"}, "values": {"mean_charges_e": {"Pd": 0.41, "C": -0.07, "H": 0.07, "Se": 0.51, "Cl": -0.58}, "charges_of_unlike_sites_e": {"C1": -0.01, "C2": -0.02, "C3": -0.22, "C4": -0.02, "C5": -0.28, "C6": -0.03, "C7": -0.22, "C8": -0.03, "C9": -0.02, "C10": -0.01, "C11": -0.04, "C12": -0.02, "C13": -0.03, "C14": -0.02, "C15": -0.03, "C16": -0.01, "C17": -0.02, "C18": -0.27, "H1": 0.09, "H2": 0.09, "H3": 0.1, "H4": 0.08, "H5": 0.04, "H6": 0.08, "H7": 0.09, "H8": 0.06, "H9": 0.06, "H10": 0.09, "H11": 0.07, "H12": 0.06, "H13": 0.06, "H14": 0.08}, "mean_basin_volumes_Å3": {"Pd": 18.6, "C": 11.2, "H": 6.3, "Se": 22.1, "Cl": 32.4}}, "ground_state": {"method": "r²SCAN+rVV10", "program": "our DFT code", "energy_above_hull_meV_per_atom": 177, "magnetic_order": "none"}, "run_times": {"this_property": ["Our DFT code, r²SCAN+rVV10 single point with Bader charges (74 atoms, 60 k-points): 71 s on 16 vCPUs (Intel Xeon)."]}}